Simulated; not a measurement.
{"formula": "TlAsTeO6", "space_group": "P312", "property": "electric field gradients and quadrupole couplings", "method": {"name": "r²SCAN", "program": "dft", "known_error": "In our tests on 74 crystals, 83 quadrupole couplings of various elements lay typically 10% from the measured ones, and within 25% four times in five, though small ones can be far off."}, "notes": ["The gradients are for atoms at rest. Vzz is the tensor's principal value of largest size. A coupling is the size of eQVzz/h, for the isotope's tabulated quadrupole moment Q (Stone, IAEA, INDC(NDS)-0833, 2021).", "Spin–orbit coupling is left out, which can move the gradients at and beside Tl and Te. In our tests it moved some heavy elements' by next to nothing, and Bi's in Bi₂Se₃ by over half.", "We haven't compared a gradient at Tl with measurement, so the known error doesn't cover it.", "The remaining notes are on the crystal's structure and ground state.", "The gap in r²SCAN is typically 20 to 30% too narrow, by our tests."], "caution": "Some of these results are doubtful; see the notes after them.", "values": {"sites": {"Tl": {"Vzz_1e21_V_per_m2": -11.4, "asymmetry": 0.0}, "As": {"Vzz_1e21_V_per_m2": 1.26, "asymmetry": 0.0, "Vzz_axis": "along c", "isotope": "75As", "quadrupole_coupling_size_MHz": 9.48, "highest_NQR_line_MHz": 4.74}, "Te": {"Vzz_1e21_V_per_m2": 4.46, "asymmetry": 0.0}, "O": {"Vzz_1e21_V_per_m2": -11.8, "asymmetry": 0.96, "isotope": "17O", "quadrupole_coupling_size_MHz": 7.32, "highest_NQR_line_MHz": 1.95}}}, "structure": {"cell": {"a": 5.027, "c": 6.372}, "sites": [["Tl", "1a", 0, 0, 0], ["As", "1d", "1/3", "2/3", 0.5], ["Te", "1f", "2/3", "1/3", 0.5], ["O", "6l", 0.0132, 0.3887, 0.6669]], "relaxed_in": "r²SCAN", "starting_structure": "a calculated one from the Alexandria database"}, "ground_state": {"method": "r²SCAN", "program": "dft", "energy_above_hull_meV_per_atom": 0, "magnetic_order": "none"}, "notes_on_the_results": {"notes": ["By Löwdin's projections, As's p orbital along the axis of Vzz holds 0.65 electrons, and the two across it 0.67 each on average. These counts move charge from anions to cations, so they compare only between sites with like neighbours, and to about 0.03 electron. In our tests an imbalance of under 0.2 electron followed the gradient poorly.", "Where the asymmetry is near 1, Vzz's sign and axis say little."]}, "run_times": {"this_property": ["r²SCAN single point with electric field gradients (9 atoms, 294 k-points): 14 s on 4 vCPUs (Intel Xeon).", "r²SCAN single point (9 atoms, 294 k-points): 19 s on 4 vCPUs (Intel Xeon).", "Together these used 2.2 vCPU-minutes."]}}